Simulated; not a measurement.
{"formula": "La2Ag6In", "space_group": "P-3m1", "property": "electric field gradients and quadrupole couplings", "method": {"name": "r²SCAN", "program": "dft", "known_error": "In our tests on 74 crystals, 83 quadrupole couplings of various elements lay typically 10% from the measured ones, and within 25% four times in five, though small ones can be far off."}, "notes": ["The gradients are for atoms at rest. Vzz is the tensor's principal value of largest size. A coupling is the size of eQVzz/h, for the isotope's tabulated quadrupole moment Q (Stone, IAEA, INDC(NDS)-0833, 2021).", "Spin–orbit coupling is left out, which can move the gradients at and beside In. In our tests it moved some heavy elements' by next to nothing, and Bi's in Bi₂Se₃ by over half."], "caution": "Some of these results are doubtful; see the notes after them.", "values": {"sites": {"La": {"Vzz_1e21_V_per_m2": -1.96, "asymmetry": 0.0, "isotope": "139La", "quadrupole_coupling_size_MHz": 9.79, "highest_NQR_line_MHz": 2.1}, "Ag": {"Vzz_1e21_V_per_m2": 3.89, "asymmetry": 0.51}, "In": {"Vzz_1e21_V_per_m2": 6.14, "asymmetry": 0.0, "Vzz_axis": "along c", "isotope": "115In", "quadrupole_coupling_size_MHz": 115, "highest_NQR_line_MHz": 19.1}}}, "structure": {"cell": {"a": 6.161, "c": 6.209}, "sites": [["La", "2d", "1/3", "2/3", 0.1563], ["Ag", "6i", 0.181, 0.819, 0.6629], ["In", "1a", 0, 0, 0]], "relaxed_in": "r²SCAN", "starting_structure": "a calculated one from the Alexandria database"}, "ground_state": {"method": "r²SCAN", "program": "dft", "energy_above_hull_meV_per_atom": 55, "magnetic_order": "none"}, "notes_on_the_results": {"notes": ["By Löwdin's projections, In's p orbital along the axis of Vzz holds 0.88 electrons, and the two across it 0.96 each on average. These counts move charge from anions to cations, so they compare only between sites with like neighbours, and to about 0.03 electron. In our tests an imbalance of under 0.2 electron followed the gradient poorly.", "At La and Ag, a coarser mesh of k-points may change the gradient by up to a quarter, or by 0.04 × 10²¹ V/m² where it is small."]}, "run_times": {"this_property": ["r²SCAN single point with electric field gradients, 2 runs (9 atoms): 11 s (1,080 k-points) and 17 s (13×13×13 k-mesh) on 16 vCPUs (AMD EPYC).", "r²SCAN single point (9 atoms, 486 k-points): 30 s on 4 vCPUs (AMD EPYC).", "Together these used 9.5 vCPU-minutes."]}}